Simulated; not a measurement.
{"formula": "BaNi5P2", "space_group": "Immm", "property": "plasma frequency and Fermi velocity", "method": {"name": "r²SCAN", "program": "The DFT code and BoltzTraP2 26.3.1", "known_error": "In our tests on 28 metals, its plasma frequencies missed the measured ones by 13% in the median and were mostly too high, most of all in the magnets Fe and FeSn, at 1.7 and 2.6 times the measured."}, "notes": ["BoltzTraP2 interpolated the bands from 755 irreducible k-points. The sums over the Fermi surface are at 300 K, without spin–orbit coupling. The plasma frequency is Drude's, unscreened. All electrons are taken to have one mean free path λ, which isn't calculated. Correlations that make electrons heavier are left out."], "values": {"plasma_frequency_eV": 2.95, "rms_fermi_velocity_1e5_m_per_s": 2.59, "resistivity_times_mean_free_path_1e-16_ohm_m2": 16.8, "lowest_plasma_frequency_eV": 1.81, "highest_plasma_frequency_eV": 3.54, "resistivity_times_mean_free_path_along_best_axis_1e-16_ohm_m2": 11.6, "resistivity_times_mean_free_path_along_worst_axis_1e-16_ohm_m2": 37.4}, "structure": {"cell": {"a": 3.728, "b": 6.467, "c": 9.697}, "sites": [["Ba", "2a", 0, 0, 0], ["Ni", "2d", 0.5, 0, 0.5], ["Ni", "8l", 0, 0.1851, 0.3242], ["P", "4j", 0.5, 0, 0.2743]], "relaxed_in": "r²SCAN", "starting_structure": "a calculated one from the Alexandria database"}, "ground_state": {"method": "r²SCAN", "program": "dft", "energy_above_hull_meV_per_atom": 116, "magnetic_order": "none"}, "notes_on_the_results": {"notes": ["The plasma frequency is 3.54 eV along a, 3.20 along b and 1.81 along c, with a root mean square of 2.95. On their own k-mesh, these sums have 0.72 states per eV and atom at the Fermi level.", "The resistivity times λ is 11.6 × 10⁻¹⁶ Ω m² along a, 15.2 along b and 37.4 along c, with a harmonic mean of 16.8."]}, "run_times": {"this_property": ["r²SCAN single point with band energies (8 atoms, 384 k-points, bands at 114 k-points): 33 s on 4 vCPUs (Intel Xeon).", "r²SCAN single point with band energies, 4 runs (8 atoms, 384 k-points): from 8 s (bands at 320 k-points) to 17 s (bands at 755 k-points) on 16 vCPUs, summing to 53 s.", "BoltzTraP2, band interpolation and Boltzmann transport, 3 runs (8 atoms, 6 bands): from 3 s (114 irreducible k-points) to 5 s (755 irreducible k-points) on 4 vCPUs (AMD EPYC), summing to 13 s.", "Together these used 17 vCPU-minutes."]}}